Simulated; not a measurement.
{"film": "amorphous Ga₂O₃", "defect": "one H in an oxygen vacancy", "method": "Plane-wave PAW DFT in VASP 6.6.1, with the potentials In_d, Ga_d_GW, Zn, O and H, at 450 eV, in a periodic amorphous cell of about 72 metal atoms, made self-consistent at the one k-point (¼, ¼, ¼). Each run begins with a rough one in PBEsol, which in a charged cell gives a BRMIX warning, as it starts from neutral atoms. Every run is a single point at a structure that r²SCAN relaxed in our DFT code, in a cell that a learned potential had quenched. A defect's structure is a minimum from a search about one site. It needn't be the lowest there, nor its charge the stable one. The cell has one defect for about 100 O, and a uniform background cancels any charge. Its O are matched to the perfect film's by the least movement, which also names any vacant site, and a distance from the defect is from the nearest of that site and its H. r²SCAN and LAK are meta-GGAs, and HSE06 is a screened hybrid. A shift is a core electron's binding energy, as XPS sees it, less its element's mean in the perfect cell. An initial-state shift has no hole, and is that of the depth of r²SCAN's 1s level, for the metals too. A shift with the hole comes from the cost in total energy of taking an electron from one atom's O 1s, In 3d, Ga 2p or Zn 2p shell and out of the cell, while the valence electrons relax, without spin, and the atoms and the other core electrons are held. That cost less the 1s level's depth is set against its mean over eight O, or two atoms of that metal, drawn at random from the perfect cell, and the difference is added to the initial-state shift. A defect's cell is aligned with the perfect one on the levels of the half of the atoms that lie furthest from the defect. The atoms described are any hydroxyl's O, the nearest metal to any H on metal and, where electrons are trapped, the nearby metal or pair of metals whose spheres gain most s electrons in r²SCAN. Beside an H, those must also match the metals that hold the electrons in our DFT code. If that leaves no O or no metal, the most changed one is added, which is that within 4 Å whose 1s level the defect moves most, up or down. In, Ga and Zn count as bonded to O within 2.65, 2.35 and 2.5 Å, and to H within 2.45, 2.2 and 2.25, and H to O within 1.3.", "film's_making": "The film is modelled by 8 cubic, periodic and stoichiometric cells of 180 atoms, with no surface and no hydrogen of their own. A learned potential cooled each from a melt, at 10 K/ps from 1,900 to 700 K, at no pressure. r²SCAN relaxed the cells to zero pressure, though a cube keeps a shear stress of about 1 GPa, and aged them: it put a vacancy (neutral, and +2) or a proton at each O, or a hydride beside each metal atom, relaxed, undid that and relaxed again, and kept any form that was over 0.04 eV lower with no O–O or metal–metal bond. A wider search can still find lower ones. A sputtered or ALD film isn't made so, and its structure may differ.", "known_errors": "An initial-state shift can have the wrong sign beside a defect: in our first 450 or so defects, r²SCAN's hole added 0.4 to 1.0 eV at a hydroxyl, and took 0.3 to 1.0 eV from a metal with trapped electrons, 0.2 ± 0.1 from a hydride's metal and 0.1 ± 0.2 from an O beside a vacancy. Beside a charged defect that was alone, with no free carriers, the shifts would be roughly 0.2 eV higher for each positive charge and lower for each negative one, which can be 100% of them, and that isn't added. The few drawn atoms leave the zero of the shifts with a hole unsure by about 0.04 eV, or 8% of a shift of 0.5 eV. In five defects' cells, a cutoff of 600 eV or four k-points moved r²SCAN's shifts by at most 0.01 eV, or 2% of their mean size. Between gases, such shifts were within about 5% of those of PySCF with all electrons, though each metal had only two or three gases. No larger cell was tried, and no second code has repeated a film.", "lab_check": "Against hydroxyls' measured O 1s shifts in eight crystalline hydroxides and oxyhydroxides, r²SCAN's were 14% (0.16 eV) off on average, mostly too small, which passes our bar of 25%. LAK's and HSE06's were 12% off. In amorphous InGaZnO₄, ZnGa₂O₄ and ZnAl₂O₄, seven separations of O 1s from a metal's line, less the same in that metal's own oxide, were 92% (0.23 eV) off in r²SCAN, which misses that bar, though the sources themselves scatter by 0.1 to 0.3 eV. The shifts of metal–metal bonds in GaSe and InSe had the right sign and were 33% too small, but are too few for a test. No shift at a vacancy or a hydride was checked.", "series": "XPS shifts: single H atoms in oxygen vacancies in amorphous Ga₂O₃", "cell": {"name": "cell 6, site 144", "atoms_with_no_defect": "Ga72 O108", "side_Å": 12.91, "film's_density_g/cm³": 5.26}, "charge": "−1", "hydrogen_is": "H on metal", "metals_about_the_vacant_site_in_the_perfect_film": "Ga3", "atoms_within_4_Å_of_the_defect_or_described_below,_by_their_numbers_in_this_cell,_xyz_in_Å": "the vacant site: -2.01 0.81 -0.81; H 179: 0.00 0.00 0.00; Ga 17: -1.13 1.03 -0.40; Ga 8: -3.13 -0.26 -0.11; Ga 43: 1.11 -0.73 1.35; O 89: -0.60 1.64 -2.10; O 166: 2.17 -0.48 -0.13; O 143: -0.04 0.34 2.47; O 77: -0.92 2.60 0.81; O 113: -3.74 -1.12 -1.64; O 147: 1.66 2.21 -0.75; O 163: 0.41 -2.39 1.59; Ga 53: 2.35 0.56 -1.67; Ga 37: -1.49 1.35 -3.70; O 128: -4.24 0.19 1.25; O 80: 1.32 -0.53 -2.85; O 121: -2.72 3.95 -1.23; Ga 57: 0.66 -2.18 -2.41; O 170: -2.49 -0.14 -3.95; O 162: 1.32 -2.93 -0.89; Ga 9: -0.78 2.02 2.59; O 79: -2.92 -2.14 0.57; O 176: -1.19 -2.17 -2.35; Ga 0: -1.88 4.12 0.40; O 90: 2.74 -0.49 2.28; O 160: -2.67 2.76 -3.80; Ga 47: -2.53 -2.78 -1.15; Ga 44: -4.33 -0.60 -3.36; Ga 61: 0.88 2.83 -2.34; Ga 67: 3.93 -0.15 0.64", "about_this_form": ["Its H is bonded as at charge +1, and metals nearby trap the two further electrons. Except in Ga-rich films with no In, such forms nearly always lie over their site's form at +1 in HSE06, even with the Fermi level at the conduction edge.", "The film doesn't go back once this defect is undone, so its changes include a lasting rearrangement."], "atoms": [{"line": "O 1s of atom 90", "is": "the most changed O within 4 Å", "neighbours_(and_how_many_O_each_metal_has)": "Ga at 1.76 Å (4 O), Ga at 1.90 Å (4 O), Ga at 2.05 Å (6 O)", "from_the_defect_Å": 3.6, "in_the_perfect_film": "Ga at 1.84 Å (4 O), Ga at 1.89 Å (4 O), Ga at 1.97 Å (5 O)", "moved_from_there_Å": 0.27, "initial-state_shift_in_r²SCAN_eV": -0.73, "of_which_the_change_from_the_perfect_film_eV": -1.2, "shift_with_the_hole_eV": {"r²SCAN": -0.71, "LAK": -0.72, "HSE06": -0.75}}, {"line": "Ga 2p of atom 17", "is": "a metal with a share of the trapped electrons", "neighbours": "O at 1.88 and 1.99 Å; H at 1.58 Å; nearest metal Ga at 2.40 Å", "from_the_defect_Å": 1.0, "in_the_perfect_film": "O at 1.88, 1.91, 1.91, 1.96 and 2.00 Å; nearest metal Ga at 2.76 Å", "moved_from_there_Å": 1.06, "s_electrons_gained_in_r²SCAN": 0.17, "initial-state_shift_in_r²SCAN_eV": 0.09, "of_which_the_change_from_the_perfect_film_eV": -0.02, "shift_with_the_hole_eV": {"r²SCAN": -0.36, "LAK": -0.41, "HSE06": -0.38}}, {"line": "Ga 2p of atom 8", "is": "a metal with a share of the trapped electrons", "neighbours": "O at 1.81, 1.85 and 2.02 Å; nearest metal Ga at 2.40 Å", "from_the_defect_Å": 1.7, "in_the_perfect_film": "O at 1.78, 1.81, 1.84 and 1.96 Å; nearest metal Ga at 2.77 Å", "moved_from_there_Å": 0.16, "s_electrons_gained_in_r²SCAN": 0.1, "initial-state_shift_in_r²SCAN_eV": -0.34, "of_which_the_change_from_the_perfect_film_eV": -0.2, "shift_with_the_hole_eV": {"r²SCAN": -0.64, "LAK": -0.7, "HSE06": -0.67}}], "other_atoms_within_4_Å": {"columns": "the atom (and its neighbours), its distance from the defect in Å, its initial-state shift in r²SCAN, and the change in that from the perfect film, in eV", "rows": ["Ga 43 (4 O and 1 H, was 4 O) 1.90 -0.59 -0.50", "O 89 (Ga3) 2.08 0.16 0.25", "O 166 (Ga3) 2.23 -1.02 -0.94", "O 143 (Ga3) 2.49 0.23 -0.37", "O 77 (Ga3) 2.65 0.77 -0.20", "O 113 (Ga3) 2.72 -0.65 -0.11", "O 147 (Ga3) 2.86 -0.25 0.29", "O 163 (Ga2) 2.90 -1.13 -0.38", "Ga 53 (5 O) 2.94 -0.13 -0.41", "Ga 37 (4 O) 2.99 -0.13 -0.23", "O 128 (Ga3) 3.10 -0.36 -0.35", "O 80 (Ga3) 3.19 0.48 0.04", "O 121 (Ga3) 3.25 0.08 0.10", "Ga 57 (4 O) 3.32 0.40 -0.06", "O 170 (Ga3) 3.32 -0.15 0.05", "O 162 (Ga3) 3.33 0.40 -0.20", "Ga 9 (4 O) 3.37 0.23 -0.10", "O 79 (Ga3) 3.39 0.03 -0.43", "O 176 (Ga3) 3.42 0.42 -0.10", "Ga 0 (4 O) 3.53 0.27 -0.04", "O 160 (Ga3) 3.63 0.39 0.02", "Ga 47 (5 O) 3.64 0.20 -0.17", "Ga 44 (5 O) 3.72 -0.10 -0.04", "Ga 61 (4 O) 3.78 0.36 0.30", "Ga 67 (6 O, was 5 O) 3.98 -0.99 -0.79"]}, "initial-state_shifts_in_r²SCAN_of_the_cell's_107_O": {"mean_change_from_the_perfect_film_of_the_16_within_4_Å_eV": -0.22, "greatest_eV": {"here": 1.11, "at_the_same_sites_in_the_perfect_film": 1.18}, "number_over_+0.8_eV": {"here": 1, "at_the_same_sites_in_the_perfect_film": 2}}, "rough_addition_to_the_shifts_beside_the_defect_if_it_were_alone,_with_no_background_or_free_carriers,_as_a_point_charge_in_the_film's_calculated_static_permittivity_eV": -0.23, "mean_seconds_for_one_hole_on_16_vCPUs,_with_the_last_two_starting_from_r²SCAN's_orbitals": {"the start in PBEsol": 294, "r²SCAN": 447, "LAK": 414, "HSE06": 3012}, "run_times": ["r²SCAN ground state, with core levels and field gradients, in VASP, 2 runs (180 atoms): 647 to 778 s each on 16 vCPUs (AMD EPYC).", "single points with a core hole in r²SCAN, then LAK, then HSE06, in VASP, 3 runs (180 atoms): 3,271 to 4,674 s each on 16 vCPUs (AMD EPYC, Intel Xeon).", "LAK ground state, with core levels and field gradients, in VASP (180 atoms): 651 s on 16 vCPUs (Intel Xeon).", "HSE06 ground state, with core levels and field gradients, in VASP (180 atoms): 3,183 s on 16 vCPUs (Intel Xeon)."]}